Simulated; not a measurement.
{"formula": "CuCo5Se8", "space_group": "F-43m", "property": "plasma frequency and Fermi velocity", "method": {"name": "r²SCAN", "program": "The DFT code and BoltzTraP2 26.3.1", "known_error": "In our tests on 28 metals, its plasma frequencies missed the measured ones by 13% in the median and were mostly too high, most of all in the magnets Fe and FeSn, at 1.7 and 2.6 times the measured."}, "notes": ["BoltzTraP2 interpolated the bands from 45 irreducible k-points. The sums over the Fermi surface are at 300 K, without spin–orbit coupling. The plasma frequency is Drude's, unscreened. All electrons are taken to have one mean free path λ, which isn't calculated. Correlations that make electrons heavier are left out.", "These are the figures of the magnetic order that is given, and can change much with that order.", "The remaining notes are on the crystal's structure and ground state.", "Without a U, r²SCAN can turn an insulating sulfide or selenide with moments into a metal, as r²SCAN did GaV₄S₈ in our tests, though most such metals had no gap in HSE06 either.", "r²SCAN can give a metal moments that are too large, or that the real one lacks, and can choose the wrong order."], "caution": "The crystal's structure or ground state is in some doubt; see the notes after the results.", "structure": {"cell": {"a": 9.963}, "sites": [["Cu", "4a", 0, 0, 0], ["Co", "4c", 0.25, 0.25, 0.25], ["Co", "16e", 0.6259, 0.6259, 0.6259], ["Se", "16e", 0.3861, 0.3861, 0.3861], ["Se", "16e", 0.8627, 0.8627, 0.8627]], "relaxed_in": "r²SCAN", "starting_structure": "a calculated one, made by putting other elements into a structure from the Materials Project or the Crystallography Open Database and relaxing it with the learned potential PET-OMat"}, "values": {"plasma_frequency_eV": 1.89, "rms_fermi_velocity_1e5_m_per_s": 3.14, "resistivity_times_mean_free_path_1e-16_ohm_m2": 45.9, "spin_polarisation_of_current_percent": 99}, "ground_state": {"method": "r²SCAN", "program": "dft", "energy_above_hull_meV_per_atom": 0, "magnetic_order": "ferromagnetic"}, "notes_on_the_results": {"notes": ["The mean plasma frequency is 1.88 eV for the majority spin and 0.16 eV for the minority spin, which add in squares. In these sums the two spins have 0.23 and 0.01 states per eV and atom, with root-mean-square velocities of 3.21 and 1.26 × 10⁵ m/s. With one relaxation time, the current's spin polarisation is 99%, in favour of the majority spin.", "The remaining notes are on the crystal's structure and ground state.", "The Co ions lie on a symmetry axis and, by a rough count from the net moment, may have their d level partly filled. Uniform strains that split it led to no clearly lower state, but no run started from a Jahn–Teller distortion that alternates from ion to ion. So r²SCAN could have missed a gap that needs such a distortion, or an order of the orbitals or charges."]}, "run_times": {"this_property": ["r²SCAN single point with band energies, 3 runs (14 atoms, 8×8×8 k-mesh, spin-polarised): from 24 s (bands at 20 k-points) to 1.8 min (bands at 320 k-points) on 16 vCPUs (AMD EPYC), summing to 2.6 min.", "BoltzTraP2, band interpolation and Boltzmann transport, 2 runs (14 atoms, 10 bands): 4 s (20 irreducible k-points) and 4 s (45 irreducible k-points) on 4 vCPUs (AMD EPYC).", "Together these used 42 vCPU-minutes."]}}